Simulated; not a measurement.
{"property": "adsorption energy", "adsorbate": "Ga(iPr)3", "adsorbate_name": "triisopropylgallium", "adsorbate_formula": "C9H21Ga", "surface": "bare Cu(111)", "series": ["Adsorption of compounds of Ga on bare Cu(111), changing the ligands", "Adsorption of Ga(iPr)3 on the metals, nitrides and oxides that meet in selective deposition, changing the surface"], "definition": "The energy of the slab with one adsorbate, less those of the relaxed clean slab and the free adsorbate, so that a negative one means binding. It has no zero-point, thermal or spin–orbit term.", "method": "Plane-wave PAW DFT, with a dipole correction and Gaussian smearing of 0.2 eV, extrapolated to none. r²SCAN+rVV10 relaxed the slabs at a cutoff of 570 eV with a shifted 2×2 mesh, and their energies are single points with a shifted 3×3 mesh. rev-vdW-DF2 and vdW-DF2 each relaxed the lowest structure and its references again, with no search of its own (so a looser form may be lower in it) and with the slab scaled to its own lattice, at 510 eV (570 for vdW-DF2). The free adsorbate is in a box, at Γ with 0.01 eV of smearing, relaxed from a conformer that the learned potential OrbMol chose. The DFT code's cutoffs are the middle of a smooth edge, and its single points have its search for lower electronic states. The slab's runs have no spin.", "slab": "The slab was cut from the bulk crystal, with 4 atomic layers. The lowest 2 are held at the bulk's places. Its pattern was then repeated in a wider cell. Its cell has 108 Cu, and one adsorbate on one side, which is 0.67 per nm².", "search": "The learned potential PET-MAD with D3 and another learned potential proposed poses from 240 starts and 48 further moves. DFT took a few steps in 11 trials, and went on to relax 7. The search was for the whole molecule, and didn't look for its reactions, whose products may lie much lower. Starts were put in contact, so a barrier may lie between the gas and a structure here.", "known_errors": "Against 16 measured energies of NH₃ and small organic molecules on Cu, Ag, Au and Pt, r²SCAN+rVV10 failed our check. It missed them by 0.22 eV on average (31% of their mean), always binding too strongly, and changes between like cases by 0.22 eV (42%). The other methods' errors in the energies were 11% in rev-vdW-DF2, 34% in vdW-DF2 and 55% in RPBE (4 cases). None of those adsorbates had Ga. Against the RPA on its own structures, on Cu, Ru, Mo and TiN, r²SCAN+rVV10 bound molecules more strongly by 0.42 eV on average (44%, in 38 cases), and atoms and radicals by 0.45 eV (12%, in 17). rev-vdW-DF2 did so by 21% and 13%. In 70 random cases, two searches that were at least as thorough as this one differed by over 0.05 eV in five (by up to 1.2 eV, or about 50%), and in a sixth only one of them found a minimum with the molecule whole. So a lower structure is missed in a few per cent or more. In 25 cases, 1.3 to 2 times the area moved the energy by 0.02 eV on average (1%), and 0.19 at most. On ten metallic faces two more held layers moved CO's and O's energies by 0.06 eV on average (2%), and by 0.13 at most.", "adsorption_energy_eV": {"r²SCAN+rVV10": -1.35, "rev-vdW-DF2": -0.93, "vdW-DF2": -0.73}, "agreement": "The 3 functionals agree on the sign. They span 0.62 eV, or 46% of r²SCAN+rVV10's value.", "lower_product_from_another_start": {"about": "So in r²SCAN+rVV10 the whole adsorbate is at best metastable. The barrier to this wasn't calculated and may be high, and other products may lie lower.", "binding": "It is split into C6H14Ga (bonded to the surface's Cu) and C3H7 (bonded to the surface's Cu). Within the adsorbate 1 Ga–C bond opened.", "energy_from_the_same_zero_eV": {"r²SCAN+rVV10": -1.73, "rev-vdW-DF2": -1.35, "vdW-DF2": -0.72}}, "log10_of_the_desorption_rate_per_s": {"about": "Only an estimate, which takes the binding energy for the barrier. Its prefactor of 1e16 per second is assumed, and could be off by two or three powers of ten. Each 0.1 eV of error in the energy is about another, and r²SCAN+rVV10 mostly binds too strongly, so the true rate is probably higher, and may lie outside the range. A reaction may come first.", "150 °C": {"r²SCAN+rVV10": 0, "range_over_the_functionals": [0, 7]}, "300 °C": {"r²SCAN+rVV10": 4, "range_over_the_functionals": [4, 10]}}, "in_r²SCAN+rVV10": {"geometry": {"about": "A bond here is a distance within 0.4 Å of the sum of two covalent radii, or 0.3 Å with H.", "binding": "Its Ga is bonded to 3 Cu of the surface, in a hollow with an atom of the next layer beneath it.", "bonds_to_the_surface": {"adsorbate Ga (which had bonds to 3 C) to surface Cu": {"ang": [2.69, 2.73, 2.75], "bond_index_ICOBI": [0.22, 0.2, 0.14]}}, "height_of_its_lowest_Ga_over_the_outermost_Cu_ang": 2.36, "its_most_changed_bonds_free_and_adsorbed_ang": {"Ga–C": [[1.986, 2.073], [1.987, 2.064], [1.986, 2.055]], "C–H": [[1.096, 1.126], [1.093, 1.105], [1.095, 1.107], [1.094, 1.104]], "C–C": [[1.534, 1.518], [1.535, 1.525], [1.531, 1.536], [1.529, 1.524]]}, "angles_free_and_adsorbed_deg": {"at its bonded Ga": [[118.9, 118.9, 121.7], [103.6, 113.1, 114.8]]}, "largest_move_in_the_slab_but_for_H_ang": {"Cu": 0.11}, "shortest_distance_to_its_periodic_images_ang": 6.23}, "parts_of_the_energy_eV": {"straining_the_slab": 0.04, "straining_the_adsorbate": 0.79, "between_its_periodic_images_without_the_slab": -0.01, "joining_the_two_in_those_shapes": -2.17}, "rVV10's_term_within_the_whole_eV": -0.91, "bader_charges_e": {"net_on_the_adsorbate's_atoms": -0.19, "at_its_closest_bonds_before_and_after": {"adsorbate Ga (which had bonds to 3 C)": [1.24, 1.02], "surface Cu": [-0.03, -0.04]}}, "dipole_of_the_free_adsorbate_debye": 0.28, "work_function_clean_and_covered_eV": [4.94, 4.5], "d_band_centre_of_the_clean_site_from_the_fermi_level_eV": {"Cu": -2.6}, "other_relaxed_structures": [{"binding": "Its Ga is bonded to 3 Cu of the surface; 1 of its H is bonded to 1 Cu of the surface.", "closest_bonds": ["adsorbate Ga (which had bonds to 3 C) to surface Cu, 2.68 Å", "adsorbate Ga (which had bonds to 3 C) to surface Cu, 2.75 Å"], "energy_from_the_same_zero_eV": -1.35}], "structure": {"about": "In Å, from the slab's nearest atom, with z along the outward normal.", "cell_ang": [[13.081, 0.0, 0.0], [-6.541, 11.329, 0.0], [0.0, 0.0, 30.0]], "adsorbate": ["Ga -0.77 -1.37 2.26", "C -2.52 -1.88 4.54", "C -2.67 -1.55 3.05", "C -3.66 -0.40 2.92", "H -2.01 -1.08 5.08", "H -3.51 -1.99 5.00", "H -1.98 -2.80 4.73", "H -3.10 -2.43 2.55", "H -3.41 0.43 3.58", "H -4.68 -0.72 3.16", "H -3.70 0.03 1.90", "C -0.48 -4.27 3.04", "C 0.26 -2.94 3.10", "C 1.74 -3.17 2.91", "H -0.15 -4.96 3.84", "H -0.25 -4.79 2.09", "H -1.56 -4.19 3.08", "H 0.13 -2.54 4.12", "H 2.34 -2.26 2.91", "H 2.15 -3.84 3.68", "H 1.94 -3.69 1.96", "C 1.44 0.31 3.37", "C 0.14 0.46 2.58", "C -0.83 1.43 3.25", "H 1.83 1.30 3.66", "H 1.29 -0.27 4.29", "H 2.21 -0.18 2.78", "H 0.45 0.99 1.64", "H -1.19 1.04 4.21", "H -0.34 2.39 3.46", "H -1.70 1.64 2.62"], "nearest_atoms_of_the_slab": ["Cu 0.00 0.00 0.00", "Cu 2.20 -3.77 -0.12", "Cu -4.36 0.01 -0.12", "Cu 0.00 -5.03 -0.12", "Cu 0.01 2.55 -0.13", "Cu 2.21 1.29 -0.13", "Cu 0.00 -2.50 -0.06", "Cu -2.16 -1.26 -0.08", "Cu -2.19 1.29 -0.13", "Cu -4.36 -2.52 -0.12", "Cu 2.21 -1.25 -0.12", "Cu -2.18 -3.77 -0.11", "Cu -4.36 2.54 -0.11", "Cu -2.18 -6.29 -0.11", "Cu 2.19 -6.29 -0.11", "Cu 4.38 -2.50 -0.11", "Cu 4.38 -5.02 -0.11", "Cu -2.17 3.79 -0.11", "Cu 0.01 -7.54 -0.11", "Cu 4.38 0.02 -0.11", "Cu -6.54 1.27 -0.11", "Cu -6.54 -1.25 -0.11", "Cu 2.19 3.80 -0.11"]}}, "as_the_other_functionals_relaxed_it": {"rev-vdW-DF2": {"lattice_longer_by_percent": 1.3, "binding": "Its Ga is bonded to 2 Cu of the surface.", "bond_from_its_Ga_to_Cu_ang": 2.84}, "vdW-DF2": {"lattice_longer_by_percent": 5.4, "binding": "No atom of it is within bonding distance of the surface, and it has no ordinary hydrogen bond.", "distance_from_its_H_to_Cu_ang": 2.59}}, "orbital_levels_from_the_vacuum_eV": {"about": "An empty level within 1.2 eV of the vacuum is left out.", "r²SCAN+rVV10": {"free_adsorbate": {"highest_filled": -5.47, "lowest_empty": -1.27}}}, "runs_below": "They are those on the slab with its adsorbate, and any that ran out of memory. The references' had like inputs, and are left out with their warnings. The first steps were stopped after six on purpose, which the DFT code can call a failure.", "run_times": ["run in the DFT code that needed more memory, 3 runs: 46 to 157 s each on 8 vCPUs (AMD EPYC).", "relaxations with a learned potential, and not DFT (139 atoms): 51 s on one shared H100.", "search for poses with the learned potential PET-MAD-S 1.6.0 and D3 (139 atoms): 2,522 s on 16 vCPUs (AMD EPYC).", "r²SCAN+rVV10 first steps from several poses in the DFT code, 4 runs (139 atoms): 690 to 4,139 s each on 8 vCPUs (AMD EPYC, Intel Xeon).", "r²SCAN+rVV10 relaxation, 7 runs (139 atoms): 262 to 2,624 s each on 8 vCPUs (AMD EPYC).", "r²SCAN+rVV10 single point, 4 runs (139 atoms): 576 to 1,062 s each on 16 vCPUs (AMD EPYC).", "rev-vdW-DF2 relaxation, 2 runs (139 atoms): 587 to 1,311 s each on 8 vCPUs (AMD EPYC).", "rev-vdW-DF2 single point, 2 runs (139 atoms): 109 to 171 s each on 16 vCPUs (AMD EPYC).", "vdW-DF2 relaxation, 2 runs (139 atoms): 911 to 1,064 s each on 16 vCPUs (AMD EPYC).", "vdW-DF2 single point, 2 runs (139 atoms): 98 to 163 s each on 32 vCPUs (AMD EPYC)."]}